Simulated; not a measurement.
{"formula": "CrMnPt6", "space_group": "P-6m2", "property": "electric field gradients and quadrupole couplings", "method": {"name": "r²SCAN", "program": "dft", "known_error": "These runs use the DFT code's usual PAW data, as the ground state did."}, "notes": ["The gradients are for atoms at rest. Vzz is the tensor's principal value of largest size. A coupling is the size of eQVzz/h, for the isotope's tabulated quadrupole moment Q (Stone, IAEA, INDC(NDS)-0833, 2021). A site's number counts its element's sites in the structure's order.", "Spin–orbit coupling is left out, which can move the gradients at and beside Pt. In our tests it moved some heavy elements' by next to nothing, and Bi's in Bi₂Se₃ by over half.", "The remaining notes are on the crystal's structure and ground state.", "r²SCAN puts the magnetic metals Cr, Fe and Co too low in energy beside many of their compounds, so one that has been made can seem unstable, most of all where that element is among its competing phases.", "r²SCAN can give a metal moments that are too large, or that the real one lacks, and can choose the wrong order."], "caution": "Some of these results are doubtful; see the notes after them.", "structure": {"cell": {"a": 5.493, "c": 4.589}, "sites": [["Cr", "1a", 0, 0, 0], ["Mn", "1d", "1/3", "2/3", 0.5], ["Pt", "3j", 0.5006, 0.4994, 0], ["Pt", "3k", 0.8344, 0.1656, 0.5]], "relaxed_in": "r²SCAN", "starting_structure": "a calculated one from the Open Quantum Materials Database"}, "values": {"sites": {"Cr": {"Vzz_1e21_V_per_m2": -1.43, "asymmetry": 0.04, "isotope": "53Cr", "quadrupole_coupling_size_MHz": 5.19, "highest_NQR_line_MHz": 2.6}, "Mn": {"Vzz_1e21_V_per_m2": -0.68, "asymmetry": 0.85, "isotope": "55Mn", "quadrupole_coupling_size_MHz": 5.44, "highest_NQR_line_MHz": 1.47}, "Pt1": {"Vzz_1e21_V_per_m2": 7.95, "asymmetry": 0.02, "Vzz_axis": "at right angles to c (towards a neighbouring Cr)"}, "Pt2": {"Vzz_1e21_V_per_m2": 2.75, "asymmetry": 0.52}}}, "ground_state": {"method": "r²SCAN", "program": "dft", "energy_above_hull_meV_per_atom": 72, "magnetic_order": "antiferromagnetic"}, "notes_on_the_results": {"notes": ["At Pt2, a coarser mesh of k-points changes the gradient by 9%.", "By Löwdin's projections in the DFT code, Pt1's d orbitals hold 9.00 electrons, and dxy + dx²−y² − (dxz + dyz)/2 − dz² is +0.04, with z along the axis of Vzz; Pt2's d orbitals hold 9.00 electrons, and dxy + dx²−y² − (dxz + dyz)/2 − dz² is −0.05, with z along the axis of Vzz. These counts move charge from anions to cations, so they compare only between sites with like neighbours, and to about 0.03 electron. A positive imbalance makes Vzz more positive, but uneven p orbitals, which aren't counted, often outweigh it.", "The gradient at Pt1 and Pt2 is what is left of large parts that cancel.", "At Cr and Mn, a coarser mesh of k-points may change the gradient by up to a quarter, or by 0.04 × 10²¹ V/m² where it is small.", "We haven't compared a gradient at Pt1 and Pt2 with measurement, so the known error doesn't cover it.", "The gradients are those of the magnetic state, whose order, uneven filling of the orbitals or slight distortion can give a site a gradient or an asymmetry that the structure's symmetry forbids. Where it makes a site's atoms differ, the largest is given. Vzz runs from +6.69 to +7.95 at Pt1, from −1.51 to +2.75 at Pt2 and from −1.43 to −1.34 at Cr. An NQR line leaves out the hyperfine field of that order, which would split it.", "Where the asymmetry is near 1, Vzz's sign and axis say little.", "The remaining notes are on the crystal's structure and ground state.", "Another structure of this formula, one from the Materials Project in space group P4/mmm, lies 67 meV per atom below the crystal."]}, "run_times": {"this_property": ["r²SCAN single point with electric field gradients (32 atoms, 224 k-points, spin-polarised): 4.5 min on 16 vCPUs (Intel Xeon).", "r²SCAN single point with electric field gradients on a coarser k-mesh as a check (32 atoms, 128 k-points, spin-polarised): 94 s on 16 vCPUs (Intel Xeon).", "r²SCAN single point (32 atoms, 300 k-points, spin-polarised): 9.0 min on 16 vCPUs (AMD EPYC).", "Together these used 4.0 vCPU-hours."]}}